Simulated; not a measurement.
{"formula": "Y2RhIrSi4", "space_group": "Amm2", "property": "plasma frequency and Fermi velocity", "method": {"name": "r²SCAN", "program": "The DFT code and BoltzTraP2 26.3.1", "known_error": "In our tests on 28 metals, its plasma frequencies missed the measured ones by 13% in the median and were mostly too high, most of all in the magnets Fe and FeSn, at 1.7 and 2.6 times the measured."}, "notes": ["BoltzTraP2 interpolated the bands from 265 irreducible k-points. The sums over the Fermi surface are at 300 K, without spin–orbit coupling. The plasma frequency is Drude's, unscreened. All electrons are taken to have one mean free path λ, which isn't calculated. Correlations that make electrons heavier are left out."], "values": {"plasma_frequency_eV": 5.05, "rms_fermi_velocity_1e5_m_per_s": 6.59, "resistivity_times_mean_free_path_1e-16_ohm_m2": 13.5, "lowest_plasma_frequency_eV": 2.73, "highest_plasma_frequency_eV": 6.24, "resistivity_times_mean_free_path_along_best_axis_1e-16_ohm_m2": 8.98, "resistivity_times_mean_free_path_along_worst_axis_1e-16_ohm_m2": 40.1}, "structure": {"cell": {"a": 4.145, "b": 4.119, "c": 16.663}, "sites": [["Y", "2a", 0, 0, 0], ["Y", "2b", 0.5, 0, 0.2102], ["Rh", "2a", 0, 0, 0.7816], ["Ir", "2b", 0.5, 0, 0.428], ["Si", "2a", 0, 0, 0.3553], ["Si", "2a", 0, 0, 0.6422], ["Si", "2b", 0.5, 0, 0.5674], ["Si", "2b", 0.5, 0, 0.8536]], "relaxed_in": "r²SCAN", "starting_structure": "a calculated one from the Open Quantum Materials Database"}, "ground_state": {"method": "r²SCAN", "program": "dft", "energy_above_hull_meV_per_atom": 31, "magnetic_order": "none"}, "notes_on_the_results": {"notes": ["The plasma frequency is 6.24 eV along a, 5.50 along b and 2.73 along c, with a root mean square of 5.05. On their own k-mesh, these sums have 0.40 states per eV and atom at the Fermi level.", "The resistivity times λ is 8.98 × 10⁻¹⁶ Ω m² along a, 11.5 along b and 40.1 along c, with a harmonic mean of 13.5."]}, "run_times": {"this_property": ["r²SCAN single point with band energies (8 atoms, 320 k-points, bands at 112 k-points): 22 s on 4 vCPUs (AMD EPYC).", "r²SCAN single point with band energies, 2 runs (8 atoms, 320 k-points): 9 s (bands at 265 k-points) and 15 s (bands at 320 k-points) on 16 vCPUs (AMD EPYC).", "BoltzTraP2, band interpolation and Boltzmann transport, 2 runs (8 atoms, 5 bands): 5 s (112 irreducible k-points) and 6 s (265 irreducible k-points) on 4 vCPUs (Intel Xeon).", "Together these used 8.6 vCPU-minutes."]}}